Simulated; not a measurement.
{"material": "amorphous SiO₂/largely crystalline HfO₂ with an oxide layer of 75% Ta and 25% Y", "family": "dipole layers between amorphous silica and largely crystalline hafnia", "design": {"dopant": "Ta", "codopant": "Y", "share": 25}, "added_cations_1e14_per_cm2": {"Ta": 5.44, "Y": 1.81}, "method": "Learned potentials made this structure. NEP89 quenched the two films, and PET-MAD relaxed them, and then, with every mass set to 25 u, melted the middle of the stack at 5000 K, held it at 3200 K for 4.5 ps, cooled it to 1400 K in 9 ps and then to 100 K, and relaxed it. r²SCAN at 500 eV (PAW, Γ point, dipole correction) then relaxed it for up to 12 steps, towards 0.12 eV/Å. Atoms tagged 0 stayed where the potentials put them, and those tagged 2 moved as one body. The undoped stacks' and crystalline oxides' values were calculated beforehand in the DFT code, with the same PAW files. A threshold shift is the vacuum step of a blank, which is the same stack with a layer of HfO₂, less this stack's.", "check_against_measurements": "This method missed its check: for six elements, differences between mean shifts were 0.32 V off, where 0.25 was allowed and predicting no change gives 0.44. That supports a large change's direction, and not its size. The other quantities are unchecked. Measured with Y alone, in other stacks: −0.14 V for 0.1 nm of its oxide, and −0.22 V for 0.7 nm (Zheng et al., IEEE Transactions on Electron Devices, 2022).", "limits": "There is no silicon channel, gate metal or fixed charge, and the layer was put at the interface by hand. The potentials have no explicit long-range electrostatics. PET-MAD's energies favour large dipoles more than r²SCAN's do, so it probably exaggerates differences between layers. The slab's free faces can set its gap. The melt's height is fixed by an assumed volume for each oxide, which the added thickness mostly repeats.", "note": "This is one small glass. Its step scatters from glass to glass by 0.6 to 1.2 V, depending on the layer, so only the mean of many is a prediction. A state's shares are as the DFT code divides it among the atoms, and another division would give other shares.", "zero_of_the_shifts": "The blank only adds HfO₂ to HfO₂, which should shift nothing, yet its vacuum step lies 0.26 ± 0.05 V from that of the stack with no layer, for an unknown cause. So the zero of these shifts is unsure by about that much, and those from the blank were mostly more negative than the measured ones. This layer's mean shift is negative from the blank and positive from the stack with no layer, so the calculation doesn't show which way it moves a threshold.", "threshold_shift_of_all_cells_V": {"mean": -0.207, "standard_error": 0.069, "cells": 126, "mean_from_the_stack_with_no_layer": 0.056}, "r2SCAN": {"vacuum_step_hafnia_less_silica_eV": -0.12, "slab_gap_eV": 3.531, "highest_filled_state_shares": {"O": 0.95, "Si": 0.0, "Hf": 0.05, "Ta": 0.0, "Y": 0.0}, "lowest_empty_state_shares": {"O": 0.55, "Si": 0.45, "Hf": 0.0, "Ta": 0.0, "Y": 0.0}, "threshold_shift_V": -1.249, "largest_force_left_eV_per_angstrom": 0.581, "dopants": {"Ta": {"effective_coordination_number": 4.91, "oxygen_bond_angstrom": 1.926, "share_of_its_oxygens_on_Si": 0.28, "share_of_its_oxygens_on_Hf": 0.55}, "Y": {"effective_coordination_number": 5.03, "oxygen_bond_angstrom": 2.27, "share_of_its_oxygens_on_Si": 0.7, "share_of_its_oxygens_on_Hf": 0.3}}, "Si_O_Si_bridges": 41, "oxygens_on_one_Si": 13, "O_O_bonds": 0}, "structure_from_the_learned_potentials": {"cell_angstrom": [10.5, 10.5, 30.0], "elements": "O O Si O O O O Si Si O O Si O O O Si O O Si Si Si O O Si O O O Si O O Si Si O O O O O Si Si O O O Si Si O O Si O O Si O O O O O O O O O Si O Si Si O O O O Si Si O O Si Hf O O O Hf Hf O O O Hf O Hf O Hf Hf O O Hf Hf O O O O Hf O O O O Hf Hf O Hf Hf O O O O O O O O O Hf Hf Hf Hf O O O O O Hf O O Hf O O O O Hf O O O Hf Hf O O O Hf O O O O O O Ta O Ta O Ta O O O Y O O Ta O Ta O O O Ta O O O O Y", "tags": "10001011101011000110110111110011001110110101000100010101111001010000100011221212111121222222212221121212211211221112122212211111111212221122122111111111111111111111111111", "positions_angstrom": [[8.53, 3.667, 9.313], [0.514, 7.755, 8.181], [7.578, 5.099, 6.219], [5.448, 2.96, 7.573], [10.14, 2.353, 10.87], [6.96, 9.418, 6.002], [8.541, 7.518, 12.721], [8.319, 5.228, 10.012], [2.962, 0.318, 9.749], [1.35, 4.02, 5.635], [1.138, 10.319, 14.849], [0.034, 3.964, 6.619], [1.828, 0.967, 10.679], [3.964, 9.922, 10.612], [3.249, 5.728, 5.865], [6.077, 6.374, 8.473], [7.47, 6.648, 5.645], [9.579, 6.179, 9.583], [9.013, 2.178, 9.792], [3.808, 7.034, 6.629], [5.569, 0.314, 14.346], [7.967, 2.075, 17.255], [5.039, 7.69, 5.8], [1.117, 2.187, 11.483], [3.36, 5.662, 11.833], [7.664, 1.516, 10.496], [4.803, 0.184, 12.893], [5.984, 3.375, 14.438], [6.71, 7.757, 7.906], [0.316, 5.029, 7.811], [6.915, 0.28, 9.895], [1.002, 1.415, 14.584], [4.504, 6.445, 8.003], [2.979, 3.756, 7.706], [0.549, 0.263, 18.943], [0.897, 1.823, 13.027], [6.919, 4.349, 13.569], [4.164, 3.02, 8.53], [3.111, 3.59, 15.039], [3.598, 3.839, 16.543], [4.05, 3.232, 5.382], [1.869, 5.816, 9.687], [5.555, 2.891, 5.967], [1.675, 8.9, 15.443], [9.461, 0.794, 8.813], [3.743, 1.508, 8.939], [9.966, 0.881, 7.284], [6.422, 9.696, 10.889], [0.534, 10.145, 6.971], [2.902, 4.169, 6.115], [2.411, 9.718, 8.71], [6.802, 6.009, 9.914], [6.595, 4.036, 5.455], [6.232, 1.801, 14.254], [0.008, 2.388, 7.007], [0.665, 7.568, 15.197], [4.937, 8.047, 12.378], [4.405, 3.766, 14.046], [9.356, 10.299, 13.234], [0.559, 6.25, 8.822], [9.084, 4.483, 6.053], [4.968, 9.505, 11.805], [1.488, 8.949, 7.625], [4.105, 4.013, 9.841], [8.576, 0.774, 6.473], [6.12, 1.372, 5.792], [6.996, 5.216, 7.754], [7.029, 0.372, 6.728], [2.826, 4.794, 10.629], [2.605, 8.134, 6.739], [6.599, 0.377, 8.352], [6.583, 7.89, 6.282], [1.753, 1.913, 19.349], [0.289, 9.029, 20.75], [6.536, 5.559, 24.61], [1.617, 0.311, 22.804], [4.333, 3.858, 20.396], [2.728, 9.058, 23.086], [4.684, 6.435, 15.881], [9.394, 3.809, 22.605], [8.236, 2.043, 20.859], [2.128, 5.78, 19.016], [5.856, 3.722, 18.789], [9.712, 3.746, 20.516], [4.094, 2.061, 24.574], [1.821, 9.15, 19.213], [0.142, 0.307, 24.191], [4.147, 0.312, 22.61], [9.342, 2.06, 24.565], [2.731, 2.06, 23.094], [7.978, 5.558, 23.082], [9.341, 5.563, 24.561], [6.537, 9.054, 24.61], [5.497, 2.134, 20.621], [1.285, 2.059, 24.618], [5.392, 0.305, 24.195], [4.144, 3.808, 22.61], [2.995, 9.112, 20.96], [8.447, 4.999, 11.586], [6.863, 3.806, 22.803], [4.509, 7.285, 20.536], [5.391, 7.306, 24.188], [9.599, 4.924, 16.438], [5.392, 3.807, 24.196], [7.98, 2.058, 23.088], [0.224, 2.944, 18.326], [3.037, 5.731, 20.934], [1.614, 3.809, 22.804], [0.4, 5.325, 20.231], [5.545, 9.196, 20.775], [9.392, 7.307, 22.599], [6.864, 0.307, 22.8], [0.858, 7.386, 19.009], [5.604, 5.377, 20.899], [7.057, 2.004, 19.157], [0.139, 3.808, 24.193], [7.963, 7.413, 16.805], [2.728, 5.56, 23.088], [1.284, 5.561, 24.612], [9.396, 0.312, 22.603], [6.565, 8.681, 17.442], [4.142, 7.306, 22.604], [6.537, 2.055, 24.614], [4.395, 0.399, 20.516], [8.431, 3.882, 18.962], [0.315, 2.04, 20.79], [9.686, 0.223, 20.492], [8.276, 0.132, 19.054], [3.005, 2.011, 20.998], [3.452, 7.817, 18.833], [4.239, 5.533, 18.664], [0.139, 7.308, 24.185], [3.023, 8.308, 14.742], [1.611, 7.309, 22.793], [4.094, 9.056, 24.56], [7.978, 9.057, 23.08], [7.039, 5.433, 19.456], [6.18, 3.764, 15.98], [6.862, 7.308, 22.793], [1.286, 9.055, 24.61], [9.835, 7.234, 20.403], [9.343, 9.059, 24.556], [4.092, 5.561, 24.566], [2.611, 3.738, 19.2], [8.661, 7.318, 18.754], [1.9, 3.558, 11.188], [7.644, 6.637, 14.955], [0.656, 5.712, 15.487], [8.428, 5.567, 20.958], [5.094, 4.983, 17.017], [1.589, 5.612, 17.072], [8.462, 9.002, 13.981], [3.101, 0.406, 18.958], [2.069, 9.08, 17.001], [6.723, 9.665, 14.214], [3.964, 6.598, 13.604], [4.713, 10.483, 15.637], [8.238, 8.972, 20.903], [6.936, 9.192, 19.372], [6.834, 5.806, 17.464], [8.307, 5.721, 13.36], [10.355, 2.153, 15.541], [8.988, 8.814, 15.797], [2.15, 4.872, 14.573], [9.473, 3.07, 16.98], [5.842, 0.288, 18.943], [6.294, 7.329, 19.581], [9.988, 5.23, 13.934], [2.387, 2.163, 15.018], [4.314, 8.659, 16.689]]}, "structure_after_r2SCAN": {"cell_angstrom": [10.5, 10.5, 30.0], "elements": "O O Si O O O O Si Si O O Si O O O Si O O Si Si Si O O Si O O O Si O O Si Si O O O O O Si Si O O O Si Si O O Si O O Si O O O O O O O O O Si O Si Si O O O O Si Si O O Si Hf O O O Hf Hf O O O Hf O Hf O Hf Hf O O Hf Hf O O O O Hf O O O O Hf Hf O Hf Hf O O O O O O O O O Hf Hf Hf Hf O O O O O Hf O O Hf O O O O Hf O O O Hf Hf O O O Hf O O O O O O Ta O Ta O Ta O O O Y O O Ta O Ta O O O Ta O O O O Y", "tags": "10001011101011000110110111110011001110110101000100010101111001010000100011221212111121222222212221121212211211221112122212211111111212221122122111111111111111111111111111", "positions_angstrom": [[8.601, 3.645, 9.292], [0.514, 7.755, 8.181], [7.578, 5.099, 6.219], [5.448, 2.96, 7.573], [10.232, 2.288, 10.886], [6.96, 9.418, 6.002], [8.732, 7.568, 12.406], [8.353, 5.211, 9.991], [3.024, 0.285, 9.758], [1.35, 4.02, 5.635], [1.575, 10.463, 14.822], [0.034, 3.964, 6.619], [1.944, 0.933, 10.748], [4.081, 9.877, 10.543], [3.249, 5.728, 5.865], [6.077, 6.374, 8.473], [7.47, 6.648, 5.645], [9.563, 6.203, 9.528], [9.079, 2.178, 9.825], [3.808, 7.034, 6.629], [6.009, 0.508, 14.04], [8.39, 2.244, 17.16], [5.039, 7.69, 5.8], [1.234, 2.194, 11.484], [3.444, 5.71, 11.77], [7.723, 1.515, 10.51], [5.063, 0.311, 12.7], [6.288, 3.607, 14.323], [6.71, 7.757, 7.906], [0.316, 5.029, 7.811], [7.031, 0.27, 9.861], [1.407, 1.551, 14.592], [4.504, 6.445, 8.003], [2.979, 3.756, 7.706], [1.084, 0.471, 18.851], [1.119, 1.968, 13.064], [7.102, 4.758, 13.549], [4.164, 3.02, 8.53], [3.458, 3.774, 15.034], [4.013, 4.07, 16.5], [4.05, 3.232, 5.382], [1.888, 5.836, 9.661], [5.555, 2.891, 5.967], [2.016, 9.01, 15.412], [9.461, 0.794, 8.813], [3.743, 1.508, 8.939], [9.966, 0.881, 7.284], [6.569, 9.612, 10.774], [0.534, 10.145, 6.971], [2.902, 4.169, 6.115], [2.411, 9.718, 8.71], [6.823, 5.981, 9.912], [6.595, 4.036, 5.455], [6.513, 2.064, 13.952], [0.008, 2.388, 7.007], [0.855, 7.791, 15.286], [5.132, 8.11, 12.372], [4.703, 4.006, 13.987], [10.065, 10.017, 12.977], [0.559, 6.25, 8.822], [9.084, 4.483, 6.053], [5.146, 9.532, 11.717], [1.488, 8.949, 7.625], [4.16, 4.05, 9.804], [8.576, 0.774, 6.473], [6.12, 1.372, 5.792], [6.996, 5.216, 7.754], [7.029, 0.372, 6.728], [2.878, 4.831, 10.591], [2.605, 8.134, 6.739], [6.599, 0.377, 8.352], [6.583, 7.89, 6.282], [2.287, 2.111, 19.269], [0.861, 9.252, 20.664], [7.124, 5.767, 24.505], [2.205, 0.519, 22.699], [4.85, 4.031, 20.31], [3.316, 9.266, 22.981], [5.171, 6.598, 15.771], [9.982, 4.018, 22.5], [8.801, 2.266, 20.751], [2.622, 5.938, 18.923], [6.338, 3.914, 18.666], [10.258, 3.933, 20.399], [4.682, 2.269, 24.469], [2.374, 9.358, 19.118], [0.73, 0.516, 24.086], [4.735, 0.52, 22.505], [9.931, 2.269, 24.46], [3.319, 2.269, 22.99], [8.566, 5.766, 22.977], [9.929, 5.772, 24.456], [7.126, 9.262, 24.505], [6.051, 2.33, 20.53], [1.873, 2.267, 24.513], [5.981, 0.513, 24.09], [4.733, 4.016, 22.506], [3.582, 9.316, 20.854], [8.628, 4.932, 11.535], [7.452, 4.014, 22.698], [5.059, 7.491, 20.418], [5.98, 7.514, 24.083], [9.96, 5.031, 16.282], [5.98, 4.015, 24.091], [8.568, 2.266, 22.983], [0.705, 3.143, 18.304], [3.572, 5.947, 20.816], [2.203, 4.017, 22.7], [0.92, 5.525, 20.131], [6.13, 9.384, 20.686], [9.98, 7.516, 22.494], [7.452, 0.515, 22.696], [1.426, 7.583, 18.964], [6.119, 5.543, 20.793], [7.561, 2.163, 19.082], [0.728, 4.017, 24.088], [8.447, 7.76, 16.715], [3.316, 5.769, 22.983], [1.872, 5.769, 24.507], [9.984, 0.521, 22.498], [6.972, 8.874, 17.382], [4.73, 7.514, 22.499], [7.125, 2.263, 24.509], [4.947, 0.574, 20.407], [8.94, 4.068, 18.83], [0.881, 2.246, 20.732], [10.244, 0.437, 20.401], [8.803, 0.35, 18.988], [3.572, 2.21, 20.891], [4.061, 8.099, 18.705], [4.739, 5.764, 18.551], [0.727, 7.516, 24.08], [3.282, 8.29, 14.687], [2.199, 7.517, 22.688], [4.682, 9.265, 24.455], [8.566, 9.266, 22.975], [7.525, 5.582, 19.36], [6.562, 3.855, 15.882], [7.45, 7.516, 22.688], [1.874, 9.264, 24.505], [10.364, 7.492, 20.303], [9.932, 9.267, 24.451], [4.681, 5.769, 24.461], [3.131, 3.928, 19.103], [9.232, 7.847, 18.597], [1.96, 3.573, 11.09], [8.27, 6.991, 14.818], [0.968, 5.897, 15.417], [8.961, 5.792, 20.804], [5.602, 5.168, 16.932], [1.895, 5.791, 17.007], [8.848, 9.046, 13.775], [3.641, 0.614, 18.855], [2.522, 9.245, 16.93], [7.271, 10.06, 13.64], [4.247, 6.583, 13.527], [5.317, 10.511, 15.374], [8.822, 9.167, 20.816], [7.497, 9.367, 19.281], [7.344, 6.045, 17.355], [8.671, 5.889, 13.219], [10.803, 2.271, 15.581], [9.187, 9.26, 15.648], [2.461, 5.008, 14.549], [9.902, 3.233, 16.978], [6.375, 0.475, 18.852], [6.887, 7.488, 19.534], [10.41, 5.492, 13.746], [2.808, 2.314, 14.951], [4.756, 8.795, 16.546]]}, "run_times": ["melt and quench of 2 cells with the learned potential PET-MAD, 64 runs (170 atoms): 2,291 to 6,774 s each on 4 vCPUs (AMD EPYC, Intel Xeon).", "r²SCAN relaxation, 128 runs (170 atoms): 118 to 1,296 s each on 16 vCPUs (AMD EPYC, Intel Xeon).", "HSE06 single point, 4 runs (170 atoms): 442 to 1,157 s each on 16 vCPUs (AMD EPYC)."]}